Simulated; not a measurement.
{"material": "amorphous Hf₈₃Zr₁₇ oxide", "family": "amorphous high-κ oxides", "design": {"base": "Hf", "second": "Zr", "second_percent": 17, "third": null, "third_percent": 0, "fourth": null, "fourth_percent": 0, "nitrogen": 0}, "nominal_atomic_percent": {"Hf": 27.67, "O": 66.67, "Zr": 5.67}, "method": "The learned potential PET-MAD-S 1.6 cooled 6 melts of about 101 atoms (starting temperature 4200 to 4400 K) at 93 to 97 K/ps, with its pressure corrected to DFT's, to 45% of their starting temperature, and then to 300 K in a few ps. r²SCAN+rVV10 then relaxed each glass's atoms and volume at 0 K. Springs kept the hot anions from pairing. So fast a quench leaves more disorder than a real glass has, and the composition may really crystallise or unmix. VASP then calculated the cells in r²SCAN+rVV10 at one k-point, without spin. A cell counts as relaxed if no force is over 0.15 eV/Å. A learned potential proposes how the ions follow a strain or a field, and directions in which it slides are pinned. That can leave one cell's modulus a fifth too high. The moduli are Voigt's averages, an upper bound. Neighbours are counted within 1.32 times the cation's usual distance to its three nearest anions, and their means are over the cations. The mean bond length averages each kind of bond's median. The formation energy is from the elements' crystals and molecules, whose runs had their own cutoff and k-meshes, with no correction. The electrons' responses are plain r²SCAN's. The spectrum is of independent electrons on a finer mesh, with the empty bands raised by HSE06's shift. Tauc's line is fitted where α is 30,000 to 200,000 per cm, and no gap is given where it ends well below the cells' lowest transitions. The index is at 633 nm, from ε∞ in a finite field, with that spectrum's dispersion.", "check_against_measurements": {"summary": "Against measurements on dense films and bulk glasses of oxides and oxynitrides, this method's mean error, and its root-mean-square error in a change, were: density 1% low and 5% (45 cases); Young's modulus 18% low and 21% (29 cases); index 1% high and 3% (34 cases); dielectric constant κ 3% low and 37% (76 cases); Tauc gap 13% low and 23% (31 cases, and 1 with no value). Over amorphous materials of all sorts, they were 1% high and 2% for 50 bond lengths, and 1% high and 13% for 53 coordination numbers. No formation energy or thermal conductivity was compared.", "properties": {"density": {"bar": "met", "least_change_taken_as_resolved": "12%"}, "Young's modulus": {"bar": "missed, with an error in a change of 21% (23% among films), against a bar of 11% and 64% for predicting no change", "least_change_taken_as_resolved": "26%"}, "refractive index": {"bar": "missed, with an error in a change of 4.1% among films, against a bar of 3.5% and 19% for predicting no change", "least_change_taken_as_resolved": "7%"}, "dielectric constant κ": {"bar": "missed, with an error in a change of 37% (45% among films), against a bar of 15% and 90% for predicting no change", "least_change_taken_as_resolved": "57%"}, "Tauc gap": {"bar": "missed, with an error in a change of 23%, against a bar of 9% and 39% for predicting no change", "least_change_taken_as_resolved": "26%"}, "mean bond length": {"bar": "missed, with an error in a change of 2.7% among films, against a bar of 2% and 22% for predicting no change", "least_change_taken_as_resolved": "4%"}, "mean coordination number": {"bar": "missed, with an error in a change of 13% (15% among films), against a bar of 10% and 69% for predicting no change", "least_change_taken_as_resolved": "17%"}}}, "density_g_per_cm3": {"mean": 8.784, "standard_error": 0.11, "cells": 6}, "youngs_modulus_gpa": {"mean": 148.581, "standard_error": 4.812, "cells": 6}, "refractive_index": {"mean": 2.105, "standard_error": 0.009, "cells": 4}, "static_dielectric_constant": {"mean": 19.467, "standard_error": 0.636, "cells": 4}, "tauc_gap_ev": {"mean": 5.303, "standard_error": 0.072, "cells": 4}, "mean_coordination": {"mean": 6.51, "standard_error": 0.078, "cells": 6}, "mean_bond_length_angstrom": {"mean": 2.108, "standard_error": 0.007, "cells": 6}, "formation_energy_ev_per_atom": {"mean": -3.711, "standard_error": 0.007, "cells": 6}, "reuss_lower_bound_on_youngs_modulus_gpa": 130.882, "neighbours": {"Hf": {"O": {"number": 6.488, "median_distance_angstrom": 2.104}}, "O": {"Hf": {"number": 2.698, "median_distance_angstrom": 2.104}, "Zr": {"number": 0.557, "median_distance_angstrom": 2.131}}, "Zr": {"O": {"number": 6.618, "median_distance_angstrom": 2.131}}}, "spectrum": {"note": "Near and below the gap it includes the defect states that so fast a quench leaves.", "photon_energy_ev": [4.3, 4.8, 5.3, 5.8, 6.3, 6.8, 7.3, 7.8, 8.3], "epsilon_2": [0.0, 0.0, 0.039, 0.34, 1.182, 2.553, 4.215, 5.206, 5.559]}, "notes_on_the_results": {"remarks": ["HSE06's highest filled and lowest empty levels at Γ, which may be a defect's, lie 5.41, 5.02, 5.07, 5.25 eV apart in the cells. It puts the six levels on each side of the gap 1.12 eV further apart, on average, than r²SCAN does.", "Tauc's line is fitted to the cells' mean r²SCAN spectrum of independent electrons, raised by that much, where α is 30,000 to 200,000 cm⁻¹. α first reaches 10,000 cm⁻¹ at 5.50 eV and 100,000 cm⁻¹ at 6.15 eV.", "The cells' own indices are 2.092, 2.130, 2.094, 2.102, and those cells' mean density is 8.714 g/cm³."]}, "run_times": ["melt and quench on the learned potential PET-MAD-S 1.6 (with VASP's single points, to correct its pressure), 6 runs (99 to 102 atoms): 6,706 to 9,769 s each on 4 vCPUs (AMD EPYC, Intel Xeon).", "r²SCAN+rVV10 relaxation in VASP, 6 runs (99 to 102 atoms): 361 to 1,533 s each on 16 vCPUs (AMD EPYC, Intel Xeon).", "r²SCAN response to a field in VASP, 4 runs (99 to 102 atoms): 930 to 2,171 s each on 16 vCPUs (AMD EPYC, Intel Xeon).", "r²SCAN+rVV10 force constants in VASP, 4 runs (99 to 102 atoms): 468 to 3,378 s each on 16 vCPUs (AMD EPYC).", "r²SCAN+rVV10 elastic constants in VASP, 6 runs (99 to 102 atoms): 842 to 2,136 s each on 16 vCPUs (AMD EPYC, Intel Xeon).", "HSE06 levels in VASP, 4 runs (99 to 102 atoms): 185 to 422 s each on 16 vCPUs (AMD EPYC, Intel Xeon).", "r²SCAN optical spectrum in VASP, 4 runs (99 to 102 atoms): 508 to 1,125 s each on 16 vCPUs (AMD EPYC, Intel Xeon)."]}